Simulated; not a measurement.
{"series": "Ions by the loss of F from SiCpFₙ, in the gas", "what_changes": "the number of F ligands, n", "about": "These values are gathered from the members' own records, and the series may have further members that aren't given here. A pair of members is compared in the methods that have both. The methods disagree on it if two put it in opposite orders, each by more than any stated margin, and it's otherwise too close to tell if one is within that margin. Signs are counted likewise. A percentage is null where the mean size is within the margin. Agreement between methods doesn't show that they're right.", "quantities": [{"quantity": "the threshold at 0 K of dissociative attachment, with the electron on what is lost, in eV", "methods_and_checks": ["A threshold is the least energy that an electron has to bring for the parts at rest, with no barrier or resonance calculated, and a negative one means that the step gives out energy. Single points in PySCF, in a triple-zeta basis with diffuse functions (quadruple zeta for CCSD(T)), on ωB97X-D3(BJ) structures, with a shared spin–orbit shift and, unless the value is vertical, zero-point energy. A member may never have been made. Each ion has the lowest form that any start reached. Other isomers weren't searched for, and may lie lower. Thresholds of attachment aren't checked against measurements."], "members": [{"member": "e⁻ + SiCpF → SiCp + F⁻", "ωB97M-V": 3.07, "PBE0-D3(BJ)": 2.88, "r²SCAN-D4": 2.9, "B2GP-PLYP-D3(BJ)": 2.93, "CCSD(T)": 2.97}, {"member": "e⁻ + SiCpF2 → SiCpF + F⁻", "ωB97M-V": 0.8, "PBE0-D3(BJ)": 1.03, "r²SCAN-D4": 1.23, "B2GP-PLYP-D3(BJ)": 0.98, "CCSD(T)": 1.04}, {"member": "e⁻ + SiCpF3 → SiCpF2 + F⁻", "ωB97M-V": 3.66, "PBE0-D3(BJ)": 3.47, "r²SCAN-D4": 3.52, "B2GP-PLYP-D3(BJ)": 3.55, "CCSD(T)": 3.69}], "agreement": {"margin": 0.05, "all methods": {"on_each_member's_sign": {"agree": 3, "disagree": 0}, "on_each_pair's_order": {"agree": 3, "disagree": 0}}, "PBE0-D3(BJ) against ωB97M-V": {"on_each_member's_sign": {"agree": 3, "disagree": 0}, "on_each_pair's_order": {"agree": 3, "disagree": 0}, "mean_difference": -0.05, "mean_absolute_difference_as_percent_of_the_mean_size": 8.1, "mean_absolute_difference_in_changes_between_members_as_percent_of_their_mean_size": 14.7}, "r²SCAN-D4 against ωB97M-V": {"on_each_member's_sign": {"agree": 3, "disagree": 0}, "on_each_pair's_order": {"agree": 3, "disagree": 0}, "mean_difference": 0.04, "mean_absolute_difference_as_percent_of_the_mean_size": 9.8, "mean_absolute_difference_in_changes_between_members_as_percent_of_their_mean_size": 21.0}, "B2GP-PLYP-D3(BJ) against ωB97M-V": {"on_each_member's_sign": {"agree": 3, "disagree": 0}, "on_each_pair's_order": {"agree": 3, "disagree": 0}, "mean_difference": -0.0233, "mean_absolute_difference_as_percent_of_the_mean_size": 5.7, "mean_absolute_difference_in_changes_between_members_as_percent_of_their_mean_size": 11.2}, "CCSD(T) against ωB97M-V": {"on_each_member's_sign": {"agree": 3, "disagree": 0}, "on_each_pair's_order": {"agree": 3, "disagree": 0}, "mean_difference": 0.0567, "mean_absolute_difference_as_percent_of_the_mean_size": 4.9, "mean_absolute_difference_in_changes_between_members_as_percent_of_their_mean_size": 11.9}}}, {"quantity": "the threshold at 0 K of dissociative ionisation, in eV", "methods_and_checks": ["A threshold is the least energy that an electron has to bring for the parts at rest, with no barrier or resonance calculated, and a negative one means that the step gives out energy. Single points in PySCF, in a triple-zeta basis with diffuse functions (quadruple zeta for CCSD(T)), on ωB97X-D3(BJ) structures, with a shared spin–orbit shift and, unless the value is vertical, zero-point energy. A member may never have been made. Each ion has the lowest form that any start reached. Other isomers weren't searched for, and may lie lower. The check that follows covers only the members that are marked as within it. On 16 measured thresholds of dissociative ionisation (of halomethanes, three hydrides and three carbonyls), ωB97M-V is off by a mean of 0.25 eV (2.1%), which passes the limit of 3% that was set beforehand, as do its trends."], "members": [{"member": "e⁻ + SiCpF → SiCp⁺ (rearranged) + F + 2 e⁻", "note": "SiCp⁺ has 2 new Si–C contacts at a bonding distance (2.14 Å). So this value isn't comparable with an intact ion's.", "ωB97M-V": 11.18, "PBE0-D3(BJ)": 11.11, "r²SCAN-D4": 11.29, "B2GP-PLYP-D3(BJ)": 11.23, "CCSD(T)": 11.26}, {"member": "e⁻ + SiCpF2 → SiCpF⁺ + F + 2 e⁻", "ωB97M-V": 12.43, "PBE0-D3(BJ)": 12.34, "r²SCAN-D4": 12.52, "B2GP-PLYP-D3(BJ)": 12.62, "CCSD(T)": 12.71}, {"member": "e⁻ + SiCpF3 → SiCpF2⁺ (rearranged) + F + 2 e⁻", "note": "SiCpF2⁺ has 1 new Si–C contact at a bonding distance (1.89 Å). So this value isn't comparable with an intact ion's.", "ωB97M-V": 13.54, "PBE0-D3(BJ)": 13.33, "r²SCAN-D4": 13.45, "B2GP-PLYP-D3(BJ)": 13.56, "CCSD(T)": 13.73}], "agreement": {"margin": 0.05, "all methods": {"on_each_member's_sign": {"agree": 3, "disagree": 0}, "on_each_pair's_order": {"agree": 3, "disagree": 0}}, "PBE0-D3(BJ) against ωB97M-V": {"on_each_member's_sign": {"agree": 3, "disagree": 0}, "on_each_pair's_order": {"agree": 3, "disagree": 0}, "mean_difference": -0.123, "mean_absolute_difference_as_percent_of_the_mean_size": 1.0, "mean_absolute_difference_in_changes_between_members_as_percent_of_their_mean_size": 5.9}, "r²SCAN-D4 against ωB97M-V": {"on_each_member's_sign": {"agree": 3, "disagree": 0}, "on_each_pair's_order": {"agree": 3, "disagree": 0}, "mean_difference": 0.0367, "mean_absolute_difference_as_percent_of_the_mean_size": 0.8, "mean_absolute_difference_in_changes_between_members_as_percent_of_their_mean_size": 8.5}, "B2GP-PLYP-D3(BJ) against ωB97M-V": {"on_each_member's_sign": {"agree": 3, "disagree": 0}, "on_each_pair's_order": {"agree": 3, "disagree": 0}, "mean_difference": 0.0867, "mean_absolute_difference_as_percent_of_the_mean_size": 0.7, "mean_absolute_difference_in_changes_between_members_as_percent_of_their_mean_size": 7.2}, "CCSD(T) against ωB97M-V": {"on_each_member's_sign": {"agree": 3, "disagree": 0}, "on_each_pair's_order": {"agree": 3, "disagree": 0}, "mean_difference": 0.183, "mean_absolute_difference_as_percent_of_the_mean_size": 1.5, "mean_absolute_difference_in_changes_between_members_as_percent_of_their_mean_size": 8.5}}}, {"quantity": "the threshold at 0 K of dissociative attachment, with the electron on what remains, in eV", "methods_and_checks": ["A threshold is the least energy that an electron has to bring for the parts at rest, with no barrier or resonance calculated, and a negative one means that the step gives out energy. Single points in PySCF, in a triple-zeta basis with diffuse functions (quadruple zeta for CCSD(T)), on ωB97X-D3(BJ) structures, with a shared spin–orbit shift and, unless the value is vertical, zero-point energy. A member may never have been made. Each ion has the lowest form that any start reached. Other isomers weren't searched for, and may lie lower. Thresholds of attachment aren't checked against measurements."], "members": [{"note": "The methods disagree on the spin of SiCp⁻: the triplet is lower in r²SCAN-D4, by up to 0.04 eV. The relaxed SiCp⁻ is taken as the singlet in every method.", "ωB97M-V": 5.73, "PBE0-D3(BJ)": 5.5, "r²SCAN-D4": 5.58, "B2GP-PLYP-D3(BJ)": 5.7, "CCSD(T)": 5.55}, {"note": "SiCpF⁻ has 2 stretched or broken Si–C bonds (2.73, 3.47 Å). So this value isn't comparable with an intact ion's.", "ωB97M-V": 4.16, "PBE0-D3(BJ)": 4.08, "r²SCAN-D4": 4.24, "B2GP-PLYP-D3(BJ)": 4.23, "CCSD(T)": 4.25}, {"ωB97M-V": 4.63, "PBE0-D3(BJ)": 4.57, "r²SCAN-D4": 4.75, "B2GP-PLYP-D3(BJ)": 4.73, "CCSD(T)": 4.81}]}]}